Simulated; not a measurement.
{"formula": "AgBi2S3F", "space_group": "P2_1/m", "property": "spin–orbit splittings at the band edges", "method": {"name": "r²SCAN with spin–orbit coupling", "program": "dft", "known_error": "In our tests on 11 semiconductors with no atom heavier than tellurium, r²SCAN's split-off energies were typically 5% under the measured ones (in Carrier and Wei, arXiv:cond-mat/0403409), while its gaps are usually too narrow, and its spin splittings have had only one test against measurement (Sakano et al., arXiv:1205.3005)."}, "notes": ["The bands, and so the gap, were made self-consistent with spin–orbit coupling, with no atom moved.", "The crystal has an inversion, which with time reversal keeps every level twofold, so no band's spins are split.", "Coordinates of k are in the reciprocal axes of the conventional cell.", "The remaining notes are on the crystal's structure and ground state.", "r²SCAN puts Cu's and Ag's filled d levels too high, so such a compound's gap is typically 0.6 to 1.1 eV too narrow, and can close.", "With spin–orbit coupling a gap in r²SCAN is usually too narrow, so it needn't be nearer the real one than the gap without."], "structure": {"cell": {"a": 7.356, "b": 3.955, "c": 10.937, "beta": 106.15}, "sites": [["Ag", "2e", 0.0375, 0.25, 0.4048], ["Bi", "2e", 0.2139, 0.25, 0.947], ["Bi", "2e", 0.5115, 0.25, 0.3357], ["S", "2e", 0.0447, 0.25, 0.1463], ["S", "2e", 0.23, 0.25, 0.682], ["S", "2e", 0.7007, 0.25, 0.5736], ["F", "2e", 0.6109, 0.25, 0.9477]], "relaxed_in": "r²SCAN", "starting_structure": "a calculated one from the Open Quantum Materials Database"}, "values": {"r²SCAN_gap_without_the_coupling_eV": 0.99, "r²SCAN_gap_with_the_coupling_eV": 0.81, "valence_top_at": "near k = (0.44, 0.2, 0.03)", "conduction_bottom_at": "near k = (0.47, 0, −0.36)", "valence_spin_splitting_meV": 0, "valence_spin_splitting_coefficient_α_eV_Å": 0, "conduction_spin_splitting_meV": 0, "conduction_spin_splitting_coefficient_α_eV_Å": 0}, "ground_state": {"method": "r²SCAN", "program": "dft", "energy_above_hull_meV_per_atom": 48, "magnetic_order": "none"}, "notes_on_the_results": {"notes": ["Without the coupling, neither edge is a threefold level that lies clear of the other bands, so no split-off energy is given."]}, "run_times": {"this_property": ["r²SCAN+SOC single point with band energies (14 atoms, 30 k-points, with a search for the band edges over many further k-points): 17 s on 16 vCPUs (AMD EPYC)."]}}